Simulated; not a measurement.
{"formula": "AgMnTe2", "space_group": "R-3m", "property": "magnetic ground state among collinear orders", "method": {"name": "r²SCAN", "program": "dft", "known_error": "On metals of V to Ni other than oxides and halides in our tests, it told rightly whether a magnet has a net moment or is an antiferromagnet in 82 of 96, made strong magnets' net moments 14% too large on average, and gave moments to 13 of 22 that have no magnetic order. Its competing phases and elements may have used any of our builds. Put on one zero, their energies agreed within 0.13 meV per atom in nine of ten, but about one magnetic run in fifty ended in another state."}, "notes": ["The moments are spins alone, and a site's is that within a sphere whose radius is about 0.4 of its atom's shortest bond.", "The values with spin–orbit coupling rest on a further run, with no atom moved and the spins started along c. All the others leave it out.", "The polarisation is averaged over about 0.1 eV.", "Moments that are too large can reverse the polarisation's sign, as they do in iron.", "In our tests r²SCAN made most magnetic metals' net moments too large, a few by over half. A weak moment can be several times too large, and even a large one may not be real."], "caution": "Some of these results are doubtful; see the notes after them.", "structure": {"cell": {"a": 4.071, "c": 20.572}, "sites": [["Ag", "3a", 0, 0, 0], ["Mn", "3b", 0, 0, 0.5], ["Te", "6c", 0, 0, 0.2445]], "relaxed_in": "r²SCAN", "starting_structure": "a calculated one from the Alexandria database"}, "values": {"magnetic_order": "ferromagnetic", "kind_of_order_is_decided_in_this_method": true, "net_moment_μB_per_formula_unit": 4.01, "magnetisation_T": 0.48, "site_moments_μB": {"Mn": 4.22, "Te": -0.14}, "spin_polarisation_at_fermi_level_percent": 87, "with_spin_orbit": {"sizes_of_spin_moments_μB": {"Mn": 4.22}, "net_spin_moment_μB_per_formula_unit": 4.06}, "without_it_on_the_same_k_points": {"sizes_of_spin_moments_μB": {"Mn": 4.22}, "net_spin_moment_μB_per_formula_unit": 4.02}, "list_of_orders": [{"order": "parallel spins", "energy_meV_per_magnetic_atom": 0}, {"order": "spins opposed in none of the Mn–Mn pairs at 4.07 Å, none at 7.05 Å and half at 7.25 Å", "energy_meV_per_magnetic_atom": 19.4}, {"order": "spins opposed in 2/3 of the Mn–Mn pairs at 4.07 Å, 2/3 at 7.05 Å and 2/3 at 7.25 Å", "energy_meV_per_magnetic_atom": 56}, {"order": "spins opposed in none of the Mn–Mn pairs at 4.07 Å, none at 7.05 Å and all at 7.25 Å", "energy_meV_per_magnetic_atom": 69}]}, "ground_state": {"method": "r²SCAN", "program": "dft", "energy_above_hull_meV_per_atom": 41}, "notes_on_the_results": {"notes": ["By their coarse meshes of k-points, the list's energies can be several meV off.", "This is the lowest state found from six collinear starts. The list's distances and energies, per Mn, are from rougher runs with fewer k-points, on the structure relaxed from parallel spins. With the two compared states relaxed and with the full k-points, the best other state of short period (spins opposed in 2/3 of the pairs at 4.07 Å, 2/3 at 7.05 Å and 2/3 at 7.25 Å) lies 46 meV per Mn higher. An order that turns over less often, as with two layers up and two down, or unevenly, as with one spin in four, lies closer to parallel spins, at +24 meV per Mn with the full k-points, but isn't counted as the best other state. The list leaves out further states, from +115 up.", "The Mn ions lie on a symmetry axis and, by a rough count from the net moment, may have their d level partly filled, and no run started from a Jahn–Teller distortion that alternates from ion to ion. So r²SCAN could have missed a gap that needs such a distortion, or an order of the orbitals or charges.", "It isn't a half-metal: the minority spin has a gap of 0.79 eV, but the Fermi level lies 0.16 eV below it."]}}